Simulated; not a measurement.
{"formula": "ZrSi2", "space_group": "Pnma", "property": "shifts of the vibrations at Γ with pressure", "method": {"name": "harmonic modes at Γ, from force constants by perturbation theory in r²SCAN, in cells with 2% less and more volume, with the shape and atoms relaxed", "program": "The DFT code, with our own scripts for the modes and their slopes", "known_error": "In our only test on a metal, Sb, the slope was nearly twice the measured one, while in 14 insulators without moments, half of 62 measured slopes, all under 10 cm⁻¹ per GPa, were met within 0.4."}, "notes": ["A Grüneisen parameter is −d ln ν/d ln V, and a slope is that times the frequency over the bulk modulus, both at zero pressure and 0 K.", "In our tests, two codes' Grüneisen parameters differed by up to 0.15 for lines above 170 cm⁻¹, and mostly by up to 0.4 for those from 90 to 150, and none under 90 was compared. For a line near 90 cm⁻¹ that pressure softens fast, they were −5.9 and −4.4.", "In our tests on 20 non-magnetic metals in r²SCAN, 1.5 times the k-points along each axis changed the highest line's Grüneisen parameter by 3% or less in 18, and by 10 and 14% in the other two.", "The k-points can move a metal's low modes far: in our tests a denser mesh raised one by half in one metal, and made a large imaginary one real in another."], "caution": "Some of these results are doubtful; see the notes after them.", "values": {"highest_mode_slope_cm-1_per_GPa": 4.1, "highest_mode_gruneisen_parameter": 1.25, "least_gruneisen_parameter_of_modes_from_50_cm-1": 0.5, "modes": [{"frequency_cm-1": 110, "symmetry": "B1u", "allowed_in": "infrared", "gruneisen_parameter": 0.5, "slope_cm-1_per_GPa": 0.5, "kinetic_energy_and_motion": "Zr 59%, Si 41%"}, {"frequency_cm-1": 128, "symmetry": "Ag", "allowed_in": "Raman", "gruneisen_parameter": 1.3, "slope_cm-1_per_GPa": 1.4, "kinetic_energy_and_motion": "Zr 74%, Si 26%"}, {"frequency_cm-1": 149, "symmetry": "Ag", "allowed_in": "Raman", "gruneisen_parameter": 1.2, "slope_cm-1_per_GPa": 1.6, "kinetic_energy_and_motion": "Zr 73%, Si 27%"}, {"frequency_cm-1": 156, "symmetry": "B1g", "allowed_in": "Raman", "gruneisen_parameter": 1.4, "slope_cm-1_per_GPa": 1.8, "kinetic_energy_and_motion": "Zr 86%"}, {"frequency_cm-1": 172, "symmetry": "Au", "allowed_in": "neither Raman nor infrared", "gruneisen_parameter": 1.26, "slope_cm-1_per_GPa": 1.9, "kinetic_energy_and_motion": "Zr 74%, Si 26%"}, {"frequency_cm-1": 182, "symmetry": "B3g", "allowed_in": "Raman", "gruneisen_parameter": 2.1, "slope_cm-1_per_GPa": 3.3, "kinetic_energy_and_motion": "Zr 80%, Si 20%"}, {"frequency_cm-1": 184, "symmetry": "B2g", "allowed_in": "Raman", "gruneisen_parameter": 1.63, "slope_cm-1_per_GPa": 2.6, "kinetic_energy_and_motion": "Zr 90%"}, {"frequency_cm-1": 202, "symmetry": "B3u", "allowed_in": "infrared", "gruneisen_parameter": 0.98, "slope_cm-1_per_GPa": 1.7, "kinetic_energy_and_motion": "Zr 53%, Si 47%"}, {"frequency_cm-1": 206, "symmetry": "B2g", "allowed_in": "Raman", "gruneisen_parameter": 1.86, "slope_cm-1_per_GPa": 3.3, "kinetic_energy_and_motion": "Zr 85%, Si 15%"}, {"frequency_cm-1": 212, "symmetry": "B3u", "allowed_in": "infrared", "gruneisen_parameter": 1.52, "slope_cm-1_per_GPa": 2.8, "kinetic_energy_and_motion": "Zr 65%, Si 35%"}, {"frequency_cm-1": 213, "symmetry": "B1u", "allowed_in": "infrared", "gruneisen_parameter": 1.65, "slope_cm-1_per_GPa": 3.0, "kinetic_energy_and_motion": "Si 54%, Zr 46%"}, {"frequency_cm-1": 229, "symmetry": "Au", "allowed_in": "neither Raman nor infrared", "gruneisen_parameter": 1.53, "slope_cm-1_per_GPa": 3.0, "kinetic_energy_and_motion": "Si 74%, Zr 26%"}, {"frequency_cm-1": 232, "symmetry": "Ag", "allowed_in": "Raman", "gruneisen_parameter": 1.89, "slope_cm-1_per_GPa": 3.8, "kinetic_energy_and_motion": "Si 88%"}, {"frequency_cm-1": 241, "symmetry": "B2g", "allowed_in": "Raman", "gruneisen_parameter": 1.56, "slope_cm-1_per_GPa": 3.2, "kinetic_energy_and_motion": "Si 84%, Zr 16%"}, {"frequency_cm-1": 242, "symmetry": "B1g", "allowed_in": "Raman", "gruneisen_parameter": 2.11, "slope_cm-1_per_GPa": 4.4, "kinetic_energy_and_motion": "Si 91%; stretches Si–Si"}, {"frequency_cm-1": 266, "symmetry": "B3g", "allowed_in": "Raman", "gruneisen_parameter": 1.76, "slope_cm-1_per_GPa": 4.0, "kinetic_energy_and_motion": "Si 80%, Zr 20%; stretches Si–Si"}, {"frequency_cm-1": 267, "symmetry": "B2u", "allowed_in": "infrared", "gruneisen_parameter": 1.28, "slope_cm-1_per_GPa": 3.0, "kinetic_energy_and_motion": "Si 66%, Zr 34%"}, {"frequency_cm-1": 274, "symmetry": "B2g", "allowed_in": "Raman", "gruneisen_parameter": 1.05, "slope_cm-1_per_GPa": 2.5, "kinetic_energy_and_motion": "Si 96%"}, {"frequency_cm-1": 284, "symmetry": "Ag", "allowed_in": "Raman", "gruneisen_parameter": 1.18, "slope_cm-1_per_GPa": 2.9, "kinetic_energy_and_motion": "Si 81%, Zr 19%"}, {"frequency_cm-1": 293, "symmetry": "B1u", "allowed_in": "infrared", "gruneisen_parameter": 1.15, "slope_cm-1_per_GPa": 2.9, "kinetic_energy_and_motion": "Si 82%, Zr 18%"}, {"frequency_cm-1": 294, "symmetry": "B3u", "allowed_in": "infrared", "gruneisen_parameter": 1.14, "slope_cm-1_per_GPa": 2.9, "kinetic_energy_and_motion": "Si 95%"}, {"frequency_cm-1": 326, "symmetry": "Ag", "allowed_in": "Raman", "gruneisen_parameter": 1.28, "slope_cm-1_per_GPa": 3.6, "kinetic_energy_and_motion": "Si 93%; stretches Si–Si"}, {"frequency_cm-1": 326, "symmetry": "B2g", "allowed_in": "Raman", "gruneisen_parameter": 1.25, "slope_cm-1_per_GPa": 3.5, "kinetic_energy_and_motion": "Si 100%; stretches Si–Si"}, {"frequency_cm-1": 331, "symmetry": "B3u", "allowed_in": "infrared", "gruneisen_parameter": 1.39, "slope_cm-1_per_GPa": 4.0, "kinetic_energy_and_motion": "Si 86%"}, {"frequency_cm-1": 336, "symmetry": "Ag", "allowed_in": "Raman", "gruneisen_parameter": 1.23, "slope_cm-1_per_GPa": 3.6, "kinetic_energy_and_motion": "Si 86%; stretches Si–Si"}, {"frequency_cm-1": 338, "symmetry": "B1u", "allowed_in": "infrared", "gruneisen_parameter": 1.38, "slope_cm-1_per_GPa": 4.0, "kinetic_energy_and_motion": "Si 85%"}, {"frequency_cm-1": 343, "symmetry": "B3u", "allowed_in": "infrared", "gruneisen_parameter": 0.67, "slope_cm-1_per_GPa": 2.0, "kinetic_energy_and_motion": "Si 98%; stretches Si–Si"}, {"frequency_cm-1": 346, "symmetry": "B2g", "allowed_in": "Raman", "gruneisen_parameter": 1.2, "slope_cm-1_per_GPa": 3.6, "kinetic_energy_and_motion": "Si 95%; stretches Si–Si"}, {"frequency_cm-1": 356, "symmetry": "B1u", "allowed_in": "infrared", "gruneisen_parameter": 0.78, "slope_cm-1_per_GPa": 2.4, "kinetic_energy_and_motion": "Si 99%; stretches Si–Si"}, {"frequency_cm-1": 365, "symmetry": "Au", "allowed_in": "neither Raman nor infrared", "gruneisen_parameter": 1.08, "slope_cm-1_per_GPa": 3.4, "kinetic_energy_and_motion": "Si 100%; stretches Si–Si"}, {"frequency_cm-1": 376, "symmetry": "B1g", "allowed_in": "Raman", "gruneisen_parameter": 1.28, "slope_cm-1_per_GPa": 4.1, "kinetic_energy_and_motion": "Si 94%; stretches Si–Si"}, {"frequency_cm-1": 379, "symmetry": "B3g", "allowed_in": "Raman", "gruneisen_parameter": 1.29, "slope_cm-1_per_GPa": 4.2, "kinetic_energy_and_motion": "Si 100%; stretches Si–Si"}, {"frequency_cm-1": 380, "symmetry": "B2u", "allowed_in": "infrared", "gruneisen_parameter": 1.25, "slope_cm-1_per_GPa": 4.1, "kinetic_energy_and_motion": "Si 95%; stretches Si–Si"}], "bulk_modulus_GPa": 116, "percent_change_of_axes_for_1_percent_of_volume": {"a": 0.45, "b": 0.2, "c": 0.35}}, "structure": {"cell": {"a": 6.112, "b": 3.624, "c": 9.214}, "sites": [["Zr", "4c", 0.1674, 0.25, 0.129], ["Si", "4c", 0.1279, 0.25, 0.4368], ["Si", "4c", 0.167, 0.25, 0.8243]], "relaxed_in": "r²SCAN", "starting_structure": "a calculated one from the Alexandria database"}, "ground_state": {"method": "r²SCAN", "program": "dft", "energy_above_hull_meV_per_atom": 64, "magnetic_order": "none"}, "notes_on_the_results": {"notes": ["If it's really a metal, free electrons largely hide the infrared lines.", "A separate calculation of its harmonic spectrum, by frozen waves, found no imaginary mode at its own wavevectors.", "The remaining notes are on the crystal's structure and ground state.", "The crystal lies 64 meV per atom above another structure of this formula, a measured one (COD 1532424) in space group Cmcm."]}, "run_times": {"this_property": ["r²SCAN relaxation in a fixed cell, 6 runs (12 atoms, 432 k-points): from 8 s (3 steps) to 13 s (4 steps) on 16 vCPUs (AMD EPYC), summing to 61 s.", "r²SCAN DFPT Γ-point phonons with their ground state, 3 runs (12 atoms, 432 k-points): 6.6 to 8.1 min each on 16 vCPUs (AMD EPYC), summing to 22 min.", "Together these used 6.2 vCPU-hours."]}}